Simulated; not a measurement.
{"material": "amorphous Co₈₆B₁₄", "nominal_atomic_percent": {"B": 14.0, "Co": 86.0}, "how_its_cells_were_made": "The learned potential PET-OMat-S 1.0 cooled 4 melts of about 100 atoms (starting temperature 2400 to 2800 K) at 66 to 76 K/ps, with its pressure corrected to DFT's, to 45% of their starting temperature, and then to 300 K in a few ps. VASP, in r²SCAN at one k-point, with collinear spin from a ferromagnetic start, then relaxed each glass's atoms and volume at 0 K. So fast a quench leaves more disorder than a real glass has, and the composition may really crystallise or unmix.", "cell": "Number 4 of 4. One cell's values scatter about the glass's.", "atoms_in_the_cell": {"B": 14, "Co": 86}, "structure": {"method": "A learned potential's quench, relaxed in r²SCAN by VASP.", "cubic_cell_side_angstrom": 10.04, "positions_angstrom": {"B": [[6.64, 0.85, 6.24], [9.95, 8.49, 0.57], [3.92, 1.74, 7.42], [7.56, 4.22, 7.92], [0.09, 0.47, 4.24], [2.96, 6.76, 1.89], [6.47, 7.86, 1.26], [0.83, 5.04, 5.39], [5.56, 4.97, 2.88], [5.77, 1.53, 9.98], [5.43, 8.02, 4.18], [9.13, 6.86, 0.65], [2.25, 2.18, 8.07], [1.06, 1.75, 1.6]], "Co": [[6.4, 6.75, 2.96], [0.67, 6.9, 9.39], [1.23, 3.69, 6.97], [9.48, 3.8, 8.51], [1.11, 3.76, 2.17], [7.23, 1.72, 1.69], [1.55, 1.73, 3.54], [2.03, 8.62, 0.49], [1.57, 3.35, 9.61], [5.34, 2.37, 6.0], [2.55, 0.1, 7.91], [6.05, 9.0, 5.9], [4.81, 5.94, 1.19], [9.18, 8.04, 6.77], [4.38, 6.24, 7.53], [8.94, 4.14, 6.18], [9.69, 4.96, 0.72], [4.49, 4.41, 4.88], [6.07, 4.45, 6.59], [5.75, 3.03, 3.36], [1.61, 5.77, 3.54], [2.78, 0.26, 2.02], [7.84, 3.96, 2.31], [4.08, 6.52, 3.63], [9.86, 8.5, 4.09], [8.83, 6.06, 2.78], [7.56, 3.88, 10.02], [6.77, 7.75, 7.61], [9.06, 0.27, 0.4], [3.51, 4.39, 2.65], [7.71, 1.72, 9.26], [8.26, 0.15, 3.25], [3.83, 1.98, 9.43], [3.91, 4.46, 9.6], [4.39, 8.59, 7.73], [3.39, 7.06, 9.61], [1.56, 0.9, 9.93], [8.49, 5.96, 8.74], [6.05, 5.39, 8.94], [8.22, 8.18, 9.44], [0.58, 9.83, 6.37], [1.35, 7.48, 5.4], [6.6, 9.74, 0.35], [6.14, 0.89, 4.23], [9.99, 2.1, 5.48], [6.31, 9.22, 2.73], [9.53, 2.61, 0.56], [5.75, 3.04, 8.49], [0.48, 9.79, 2.21], [0.13, 1.53, 8.01], [9.39, 2.04, 2.81], [3.69, 3.77, 7.25], [5.63, 7.65, 9.55], [7.65, 7.87, 4.59], [2.18, 5.38, 8.36], [2.08, 5.38, 0.81], [2.72, 5.68, 5.94], [2.3, 1.77, 6.05], [8.38, 8.26, 1.94], [4.24, 9.57, 3.72], [2.18, 3.68, 4.64], [0.33, 9.2, 8.66], [7.16, 4.93, 4.41], [0.69, 7.14, 1.89], [3.01, 2.53, 1.48], [2.1, 9.83, 4.71], [4.38, 8.31, 1.66], [8.4, 0.16, 5.51], [5.62, 0.64, 8.02], [5.46, 3.46, 1.04], [2.34, 8.16, 3.17], [2.07, 7.77, 7.59], [3.82, 1.89, 3.98], [0.3, 5.98, 7.16], [8.06, 9.93, 7.84], [4.09, 9.69, 9.83], [7.3, 6.09, 0.84], [7.75, 6.06, 6.54], [9.7, 4.11, 3.92], [5.64, 6.54, 5.52], [4.98, 1.06, 1.82], [3.66, 7.99, 5.53], [7.73, 2.32, 7.01], [4.16, 0.31, 5.96], [7.76, 2.57, 4.54], [9.37, 6.29, 4.94]]}}, "density": {"method": "The volume that VASP's r²SCAN gave after the learned potential's quench.", "known_error": "Against 31 measured amorphous metals it was 3% high on average, and its root-mean-square error in a change was 9%.", "g_per_cm3": 8.57}}